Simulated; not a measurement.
{"formula": "TbAl2", "space_group": "Fd-3m", "property": "surface energy and work function", "of": {"face": "(1 0 0)", "termination": "half a plane of Al, with Tb at 0.98 Å beneath it as cut"}, "method": {"name": "r²SCAN on a slab", "program": "our DFT code", "known_error": "In our r²SCAN tests, work functions were 0.2 eV too low on average and up to 0.7 (37 faces of 16 crystals), and five elements' mean surface energies within 21% of measurement; compounds' are untested."}, "notes": ["The surface stress is rough: in our test on one face of a metal, it went from 0.8 to 1.9 N/m with the mesh and the thickness.", "The cut leaves half of one plane on each side, and a face that ends in a whole plane can have very different values.", "The cut breaks 32.4 Tb–Al (3.26 Å), 13.0 Al–Al (2.78 Å) and 6.5 Tb–Tb (3.40 Å) bonds per nm², for the two new faces together.", "The slab is bare and stoichiometric. A learned potential (PET-OMat) chose its cut and starting positions, from which r²SCAN relaxed it. A reconstruction may have been missed, and no other thickness was tried.", "The remaining notes are on the crystal's structure and ground state.", "Tb is calculated as trivalent, with its 4f electrons held in the core, so their moment and levels are left out. Its PAW file is pslibrary's, regenerated with an added f projector that was set by agreement with VASP."], "structure": {"origin_choice": 2, "cell": {"a": 7.854}, "sites": [["Tb", "8a", 0.125, 0.125, 0.125], ["Al", "16d", 0.5, 0.5, 0.5]], "relaxed_in": "r²SCAN", "starting_structure": "a calculated one from the Materials Project", "slab": {"atoms": 48, "thickness_A": 15.7, "surface_cell": {"a": 5.55, "b": 11.11, "gamma": 90.0}}}, "values": {"surface_energy_J_per_m2": 1.52, "work_function_eV": 3.59, "tensile_surface_stress_averaged_over_directions_N_per_m": 1.7, "outer_atoms_move_out_from_slab_middle_A": {"Al": -0.14}}, "ground_state": {"method": "r²SCAN", "program": "our DFT code", "energy_above_hull_meV_per_atom": 0, "magnetic_order_without_4f_moments": "none"}, "notes_on_the_results": {"notes": ["Another cut of this face gives 1.58 J/m², as the mean of its two sides.", "Another cut of this face gives 1.5 J/m².", "The remaining notes are on the crystal's structure and ground state.", "An estimate puts this formula's other structure higher. It rests on a stored DFT result in VASP's r²SCAN+rVV10, shifted by a fit to the scale of our DFT code's r²SCAN. Only the shift depends on a structure that a learned potential relaxed."]}, "run_times": {"this_property": ["The learned potential PET-OMat, first guess at the structure, which DFT may not use (6 atoms): 6 s on 4 vCPUs (AMD EPYC).", "The learned potential PET-OMat, screening and relaxations of candidate slabs, 3 runs (at most 112 atoms): from 30 s (1 face) to 2.0 min (7 faces) on 16 vCPUs (AMD EPYC), summing to 3.1 min.", "Our DFT code, r²SCAN relaxation in a fixed cell, 7 runs (cell with vacuum): from 12 s (18 atoms, 49 k-points, 4 steps) to 87 s (30 atoms, 35 k-points, 5 steps) on 16 vCPUs (Intel Xeon), summing to 6.6 min.", "Our DFT code, r²SCAN single point, 10 runs: from 10 s (18 atoms, 100 k-points, cell with vacuum) to 92 s (36 atoms, 60 k-points, cell with vacuum) on 16 vCPUs (Intel Xeon), summing to 8.3 min.", "Our DFT code, r²SCAN single point, 3 runs (6 atoms): from 47 s (1,500 k-points) to 87 s (1,680 k-points) on 4 vCPUs (Intel Xeon), summing to 3.1 min.", "Together these used 5.0 vCPU-hours.", "These runs were for 7 cuts of its faces together."]}}